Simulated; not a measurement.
{"formula": "Fe4RhIr3", "space_group": "Pmmm", "property": "relaxed structure and formation energy", "method": {"name": "r²SCAN", "program": "dft", "known_error": "On magnetic metals in our tests, it missed measured formation enthalpies by 0.08 eV per atom and volumes by 2% on average. Its competing phases and elements may have used any of our builds. Put on one zero, their energies agreed within 0.13 meV per atom in nine of ten, but about one magnetic run in fifty ended in another state."}, "notes": ["A learned potential took the relaxation's first steps, and DFT finished it. No distortion of lower symmetry was looked for, except any that an order of spins or orbitals brings, so the crystal may be unstable against one.", "The values with spin–orbit coupling rest on a further run, with no atom moved and the spins started along c. All the others leave it out.", "The hull is built from a list of measured and predicted phases of these elements, in the same method. Most of those were relaxed by a learned potential and then loosely by DFT, which in a few left the potential's cell as it was.", "In our tests the cohesive energies of 22 transition metals missed by 0.4 eV per atom on average, and a compound carries its elements' errors in proportion.", "The states at the Fermi level are averaged over about 0.1 eV.", "A label such as Fe1 counts that element's sites, in the structure's order.", "The formation energy is relative to ferromagnetic bcc Fe, fcc Rh and fcc Ir.", "Our list of phases has no other structure of this formula, so none was compared.", "r²SCAN puts the magnetic metals Cr, Fe and Co too low in energy beside many of their compounds, so one that has been made can seem unstable, most of all where that element is among its competing phases. In our tests, the formation energies of CoSb, Co₂P, Zr₂Co, HfCo₂, FeGe, FeSi and Cr₃Si lay about 0.1 to 0.2 eV per atom above measured ones, but those of Pt's alloys with Cr or Fe (CrPt₃, FePt, FePt₃ and Fe₃Pt) lay about as far below.", "r²SCAN can give a metal moments that are too large, or that the real one lacks, and can choose the wrong order."], "caution": "Some of these results are doubtful; see the notes after them.", "values": {"formation_energy_eV_per_atom": -0.206, "energy_above_hull_meV_per_atom": 3, "cohesive_energy_eV_per_atom": 5.89, "band_gap_eV": 0.0, "states_at_fermi_level_per_eV_per_atom": 0.25, "unenhanced_sommerfeld_coefficient_mJ_per_K2_per_mol_of_atoms": 0.58, "density_g_per_cm3": 14.06, "volume_Å3_per_atom": 13.33, "magnetic_order": "antiferromagnetic", "kind_of_order_is_decided_in_this_method": true, "net_moment_μB_per_formula_unit": 0.0, "formation_energy_with_spin_orbit_eV_per_atom": -0.198, "band_gap_with_spin_orbit_eV": 0.0, "states_at_fermi_level_with_spin_orbit_per_eV_per_atom": 0.26, "dimensions_of_bonding": 3, "is_polar": false, "nearest_neighbours_Å": {"Fe–Ir": 2.58, "Fe–Rh": 2.58}, "neighbours": {"Fe1": "4 Ir at 2.58 Å, 4 Rh at 2.59 Å and 6 Fe (4 at 2.98 and 2 at 2.99 Å)", "Fe2": "8 Ir at 2.59 Å and 6 Fe at 2.99 Å", "Fe3": "2 Rh at 2.58 Å, 6 Ir at 2.59 Å and 6 Fe (2 at 2.98 and 4 at 2.99 Å)", "Rh": "8 Fe (4 at 2.58 and 4 at 2.59 Å), 4 Ir at 2.98 Å and 2 Rh at 2.99 Å", "Ir1": "8 Fe at 2.59 Å and 6 Ir at 2.99 Å", "Ir2": "8 Fe (2 at 2.58 and 6 at 2.59 Å), 2 Rh at 2.98 Å and 4 Ir at 2.99 Å"}, "lowest_mixture_of_other_formulas": [{"formula": "FeIr", "space_group": "Pm-3m", "share_of_atoms": 0.75, "formation_energy_eV_per_atom": -0.2, "structure_is_by_analogy": true}, {"formula": "FeRh", "space_group": "Pm-3m", "share_of_atoms": 0.25, "formation_energy_eV_per_atom": -0.235, "structure_is_from": "the Materials Project"}], "energy_above_that_mixture_meV_per_atom": 3}, "structure": {"cell": {"a": 2.994, "b": 4.221, "c": 8.439}, "sites": [["Fe", "1a", 0, 0, 0], ["Fe", "1c", 0, 0, 0.5], ["Fe", "2r", 0, 0.5, 0.2494], ["Rh", "1f", 0.5, 0.5, 0], ["Ir", "1h", 0.5, 0.5, 0.5], ["Ir", "2s", 0.5, 0, 0.2492]], "relaxed_in": "r²SCAN", "before_relaxation": {"source": "a calculated one from the Alexandria database", "space_group": "Pmmm", "cell": {"a": 3.645, "b": 3.784, "c": 7.562}, "sites": [["Fe", "1a", 0, 0, 0], ["Fe", "1c", 0, 0, 0.5], ["Fe", "2r", 0, 0.5, 0.2521], ["Rh", "1f", 0.5, 0.5, 0], ["Ir", "1h", 0.5, 0.5, 0.5], ["Ir", "2s", 0.5, 0, 0.2508]]}}, "notes_on_the_results": {"notes": ["The crystal's relaxation moved far from the starting structure.", "It has no gap, as the valence and conduction bands overlap, by at least 0.30 eV.", "With spin–orbit coupling it has no gap, as the valence and conduction bands overlap by at least 0.28 eV. Without it there is none, as they overlap by at least 0.30 eV. The two overlaps come from different k-points, so a change in them needn't all be the coupling's."]}, "run_times": {"relaxation_and_ground_state": ["The learned potential PET-OMat, first guess at the structure, which DFT may not use (8 atoms): 9 s on 4 vCPUs (AMD EPYC).", "r²SCAN single point, 15 runs (8 atoms): from 11 s (100 k-points, spin-polarised) to 26 s (420 k-points, spin-polarised, light settings) on 4 vCPUs (AMD EPYC), summing to 4.9 min.", "r²SCAN single point, 19 runs (spin-polarised): from 8 s (16 atoms, 210 k-points, light settings) to 31 s (16 atoms, 240 k-points, light settings) on 16 vCPUs, summing to 5.8 min.", "r²SCAN relaxation, 4 runs (spin-polarised): from 13 s (8 atoms, 324 k-points, 4 steps) to 30 s (16 atoms, 180 k-points, 6 steps) on 16 vCPUs (AMD EPYC), summing to 94 s.", "r²SCAN single point with band energies, 3 runs (16 atoms, 420 k-points, spin-polarised): from 32 s (bands at 53 k-points) to 59 s (bands at 204 k-points) on 16 vCPUs (AMD EPYC), summing to 2.1 min.", "r²SCAN single point with density of states (16 atoms, 108 k-points, 864-point k-mesh for the density of states, spin-polarised): 27 s on 16 vCPUs (AMD EPYC).", "r²SCAN+SOC single point with density of states (16 atoms, 108 k-points, 864-point k-mesh for the density of states): 1.7 min on 16 vCPUs (AMD EPYC).", "r²SCAN+SOC single point with band energies (16 atoms, 108 k-points, bands at 14 k-points): 36 s on 16 vCPUs (AMD EPYC).", "Together these used 3.6 vCPU-hours."]}}